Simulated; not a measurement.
{"formula": "Hg3Se2F2", "space_group": "I2_13", "property": "orbital make-up of the electronic states", "method": {"name": "r²SCAN, with Löwdin's projections of the states", "program": "our DFT code", "known_error": "In our tests on 61 crystals, our DFT code and VASP agreed within 0.05 eV on a centre and 1 point on a share nine times in ten, but another choice of orbitals often changes a share by 10 to 60% of itself, and typically moves a centre by 0.1 eV, or by 0.3 for an early metal's d and 0.7 for a metal's p."}, "notes": ["Our DFT code projects the states on free atoms' orbitals, made orthogonal by Löwdin's method, and our own script averages over energy, so counts and shares are approximate.", "A shell's centre is the mean energy of the middle 80% of its filled states, over all its element's atoms, and its marks are the means around their 10% and 90% points. Its count includes its share of the bonds, so a formally empty shell has one too.", "What a shell has below the lowest energy that is counted, as in the 2s bands of N, O and F, is left out, so its count can be short.", "Energies are from the valence-band top, and states are counted down to −12 eV, or −17 for Hg 5d. A shell may have gaps between its marks, so its centre is a mean and needn't be a level. Weight in a distant band can pull a mark far out, and the centre too.", "The shares of the highest filled and the lowest empty state are means over any states that are degenerate with them. Those within 0.3 eV can differ, since a flatter band nearby can outweigh that state.", "These states are calculated without spin–orbit coupling, which would split Hg 5d and Se 4p.", "The remaining notes are on the crystal's structure and ground state.", "The gap in r²SCAN is typically 20 to 30% too narrow, by our tests."], "caution": "Some of these results are doubtful; see the notes after them.", "values": {"filled_shells": {"Hg 5d": {"electrons_per_atom": 9.9, "centre_eV": -5.21, "lower_mark_eV": -6.1, "upper_mark_eV": -4.1}, "Se 4p": {"electrons_per_atom": 4.6, "centre_eV": -1.84, "lower_mark_eV": -5.7, "upper_mark_eV": -0.2}, "F 2p": {"electrons_per_atom": 5.8, "centre_eV": -1.48, "lower_mark_eV": -3.4, "upper_mark_eV": -0.4}}, "shares_within_0.3_eV_of_the_valence_band_top_percent": {"Se 4p": 50, "F 2p": 32, "Hg 5d": 9, "the rest": 9}, "shares_within_0.3_eV_of_the_conduction_band_bottom_percent": {"Se 4p": 33, "Hg 5d": 6, "F 2p": 3, "the rest": 58}, "shares_of_the_highest_filled_state_percent": {"Se 4p": 83, "Hg 5d": 7, "F 2p": 5, "the rest": 4}, "shares_of_the_lowest_empty_state_percent": {"Se 4p": 31, "Hg 5d": 7, "F 2p": 2, "the rest": 59}}, "structure": {"cell": {"a": 8.449}, "sites": [["Hg", "12b", 0.3348, 0, 0.25], ["Se", "8a", 0.2911, 0.2911, 0.2911], ["F", "8a", 0.015, 0.015, 0.015]], "relaxed_in": "r²SCAN", "starting_structure": "a calculated one from the Materials Project"}, "ground_state": {"method": "r²SCAN", "program": "our DFT code", "energy_above_hull_meV_per_atom": 0, "magnetic_order": "none"}, "notes_on_the_results": {"notes": ["The rest of the states lies in shells that aren't named, such as most elements' outer s, or in no orbital, as between the atoms. At the conduction-band bottom it is so large that the named shells are a poor description. Most metals' empty p shells aren't projected on, so their neighbours' counts and shares take in part of that weight."]}, "run_times": {"this_property": ["Our DFT code, r²SCAN single point with density of states (14 atoms, 5×5×5 k-mesh, 10×10×10 k-mesh for the density of states): 28 s on 16 vCPUs (Intel Xeon)."]}}